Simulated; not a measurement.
{"formula": "Lu2ZrO5", "space_group": "Cmcm", "property": "point defect", "of": {"defect": "interstitial O"}, "method": {"name": "r²SCAN supercell at one k-point, searched from several starting structures in PBEsol, corrected for its size, and set against HSE06's band edges", "program": "VASP 6.6.1, with our DFT code for the band edges and the permittivity, and pydefect 0.10.1 for the correction"}, "notes": ["Charges from 0 to −2 were calculated, in a supercell of 80 atoms whose images lie 10.8 Å apart. There, at one mean-value k-point, away from Γ, VASP relaxed eleven defect structures with PBEsol, and then, with r²SCAN, the best at each charge that the defect held. A relaxation stops, often at its first step in the second functional, once it is predicted to gain under 4 meV more in the first or 8 meV in the second, and that gain is counted. One that runs out of steps may have up to 50 meV left. The size correction (after Kumagai and Oba) uses a static permittivity of 9.3 to 15.4 by axis.", "Each charge's spin was chosen at a k-point that splits degenerate levels, and in PBEsol unless another came close there, so a higher one may be the true one. Only its likeliest places were calculated, so a lower one may have been missed. Only the nearest neighbours are listed, so longer bonds may be left out.", "The remaining notes are on the crystal's structure and ground state.", "The gap in r²SCAN is typically 20 to 30% too narrow, by our tests."], "caution": "Some of these results are doubtful; see the notes after them.", "structure": {"cell": {"a": 4.059, "b": 10.937, "c": 10.772}, "sites": [["Lu", "8f", 0, 0.1397, 0.0641], ["Zr", "4c", 0, 0.8201, 0.25], ["O", "4c", 0, 0.2556, 0.25], ["O", "8f", 0, 0.0481, 0.6182], ["O", "8f", 0, 0.2948, 0.5828]], "relaxed_in": "r²SCAN", "starting_structure": "a calculated one, made by putting other elements into a structure from the Materials Project or the Crystallography Open Database and relaxing it with the learned potential PET-OMat"}, "values": {"stable_charges": null, "transition_levels": null, "formation_energy_with_fermi_level_at_valence_band_top_eV": null, "formation_energy_with_fermi_level_in_mid_gap_eV": null}, "ground_state": {"method": "r²SCAN", "program": "our DFT code", "energy_above_hull_meV_per_atom": 37, "magnetic_order": "none"}, "notes_on_the_results": {"notes": ["The band edges are HSE06's, by our DFT code, 5.8 eV apart. Aligned by the mean electrostatic potential, HSE06's valence-band top lies 0.92 eV below r²SCAN's, and its conduction-band bottom 0.33 eV above r²SCAN's, whose gap is 4.55 eV with the supercell's settings. Unless it is said below, a deep level stays put while those edges move, so its depth changes by that edge's shift.", "The defect's levels aren't settled, since r²SCAN puts Lu's 4f levels so high that they make much of the valence-band top, and would take a hole that belongs elsewhere.", "What follows is what came out all the same, and none of it is settled. As the Fermi level rises through the gap, the defect's charge goes from 0 to −1, then −2. (0/−1) lies 2.57 eV above the valence-band top and 3.23 eV below the conduction-band bottom. (−1/−2) lies 2.90 eV above the valence-band top and 2.90 eV below the conduction-band bottom.", "At a charge of −2, it has 2 Lu at 2.15 Å, 1 Zr at 2.17 Å and 3 O at 2.46 Å. At a charge of −1, with one unpaired electron and 65% of the atoms' spin on one O, it has 1 O at 2.04 Å, 1 Zr at 2.32 Å and 2 Lu at 2.44 Å. At a charge of 0, it has 1 O at 1.51 Å.", "Formation energy, not settled: 1.79 eV with the Fermi level in mid-gap (2.12 eV at the valence-band top and −4.01 eV at the conduction-band bottom), under the conditions of growth that favour the defect most, with a chemical potential, counted from the element at 0 K, of −1.10 eV for O, in equilibrium with O₂ gas at 1000 K and 1 bar. Under the conditions that favour it least, it costs 4.43 eV more. Where the energy is below zero, the defect would form until it had moved the Fermi level. These energies put the crystal 37 meV per atom above its competing phases of other formulas, so it is taken as level with them, which narrows the chemical potentials' range or fixes them.", "At a charge of −1 the defect can capture an electron from the conduction-band bottom, which frees 2.90 eV. Its luminescence isn't settled, since its levels aren't, so these numbers are only for information. The atoms then move, by 6.4 amu^½ Å in mass-weighted distance, and give 1.97 eV to phonons, so the emission peaks at 0.93 eV. Of that relaxation, 0.33 eV is the correction for the cell's size, mostly for the ions' polarisation beyond it. The motion and its forces are only those within the cell. By the forces that set off that motion, the phonons' mean energy is 58 meV, and so the Huang–Rhys factor is 34. That makes the band 0.80 eV wide at half its height in the cold, and 0.88 eV at 300 K. The two states' parabolas cross 0.11 eV up, which is the classical barrier to capture without light. Any error in HSE06's gap passes into these energies.", "No run was made at a positive charge, since the search stops where PBEsol shows no level of the defect's own for more holes, so such a state isn't ruled out."], "on_the_method": {"known_error": "This sort of defect wasn't checked systematically, but donors' levels deeper than 0.1 eV were 0.4 eV from measured ones on average, and anion vacancies' 0.6 eV; formation energies were 0.5 eV off for Schottky and Frenkel pairs, nearly all in halides, and a like calculation of neutral oxygen vacancies was 0.8 eV off."}}, "run_times": {"this_property": ["Our DFT code, r²SCAN single point (16 atoms, 48 k-points): 6 s on 4 vCPUs (AMD EPYC 9R45).", "Our DFT code, HSE06 single point with band energies (16 atoms, 24 k-points, bands at 3 k-points): 78 s on 16 vCPUs (AMD EPYC).", "Our DFT code, r²SCAN single point with band energies (16 atoms, 96 k-points, bands at 4 k-points): 17 s on 4 vCPUs (AMD EPYC).", "Our DFT code, r²SCAN DFPT Γ-point phonons, permittivity and Born charges with their ground state (16 atoms, 48 k-points, further k-points of its own for the field's response): 3.4 min on 4 vCPUs (Intel Xeon Platinum 8488C).", "pydefect, finite-size charge corrections, 8 runs: 2 to 3 s each on 4 vCPUs (AMD EPYC), summing to 22 s.", "Its runs, timed or not, include those on the perfect crystal, and any on an element, but not those behind its hull of competing phases."]}}